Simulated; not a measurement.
{"material": "amorphous Ta₇₂W₂₈ oxide", "family": "optical oxide films and glasses", "design": {"base": "Ta", "second": "W", "second_percent": 28, "third": null, "third_percent": 0, "fourth": null, "fourth_percent": 0}, "nominal_atomic_percent": {"O": 72.53, "Ta": 19.78, "W": 7.69}, "method": "The learned potential PET-MAD-S 1.6 cooled 6 melts of about 101 atoms (starting temperature 4200 to 4500 K) at 91 to 98 K/ps, with its pressure corrected to DFT's, to 45% of their starting temperature, and then to 300 K in a few ps. r²SCAN+rVV10 then relaxed each glass's atoms and volume at 0 K. Springs kept the hot anions from pairing. So fast a quench leaves more disorder than a real glass has, and the composition may really crystallise or unmix. VASP then calculated the cells in r²SCAN+rVV10 at one k-point, without spin. A cell counts as relaxed if no force is over 0.15 eV/Å. A learned potential proposes how the ions follow a strain or a field, and directions in which it slides are pinned. That can leave one cell's modulus a fifth too high. The moduli are Voigt's averages, an upper bound. Neighbours are counted within 1.32 times the cation's usual distance to its three nearest anions, and their means are over the cations. The mean bond length averages each kind of bond's median. The formation energy is from the elements' crystals and molecules, whose runs had their own cutoff and k-meshes, with no correction. The electrons' responses are plain r²SCAN's. The spectrum is of independent electrons on a finer mesh, with the empty bands raised by HSE06's shift. Tauc's line is fitted where α is 30,000 to 200,000 per cm, and no gap is given where it ends well below the cells' lowest transitions. The index is at 633 nm, from ε∞ in a finite field, with that spectrum's dispersion.", "check_against_measurements": {"summary": "Against measurements on dense films and bulk glasses of oxides and oxynitrides, this method's mean error, and its root-mean-square error in a change, were: density 1% low and 5% (45 cases); Young's modulus 18% low and 21% (29 cases); index 1% high and 3% (34 cases); dielectric constant κ 3% low and 37% (76 cases); Tauc gap 13% low and 23% (31 cases, and 1 with no value). Over amorphous materials of all sorts, they were 1% high and 2% for 50 bond lengths, and 1% high and 13% for 53 coordination numbers. No formation energy or thermal conductivity was compared.", "properties": {"density": {"bar": "met", "least_change_taken_as_resolved": "12%"}, "Young's modulus": {"bar": "missed, with an error in a change of 21% (23% among films), against a bar of 11% and 64% for predicting no change", "least_change_taken_as_resolved": "26%"}, "refractive index": {"bar": "missed, with an error in a change of 4.1% among films, against a bar of 3.5% and 19% for predicting no change", "least_change_taken_as_resolved": "7%"}, "dielectric constant κ": {"bar": "missed, with an error in a change of 37% (45% among films), against a bar of 15% and 90% for predicting no change", "least_change_taken_as_resolved": "57%"}, "Tauc gap": {"bar": "missed, with an error in a change of 23%, against a bar of 9% and 39% for predicting no change", "least_change_taken_as_resolved": "26%"}, "mean bond length": {"bar": "missed, with an error in a change of 2.7% among films, against a bar of 2% and 22% for predicting no change", "least_change_taken_as_resolved": "4%"}, "mean coordination number": {"bar": "missed, with an error in a change of 13% (15% among films), against a bar of 10% and 69% for predicting no change", "least_change_taken_as_resolved": "17%"}}}, "density_g_per_cm3": {"mean": 6.759, "standard_error": 0.098, "cells": 6}, "youngs_modulus_gpa": {"mean": 68.717, "standard_error": 2.931, "cells": 4}, "refractive_index": {"mean": 2.049, "standard_error": 0.017, "cells": 4}, "static_dielectric_constant": {"mean": 16.977, "standard_error": 0.773, "cells": 4}, "tauc_gap_ev": {"mean": 4.189, "standard_error": 0.064, "cells": 4}, "mean_coordination": {"mean": 5.485, "standard_error": 0.047, "cells": 6}, "mean_bond_length_angstrom": {"mean": 1.925, "standard_error": 0.004, "cells": 6}, "formation_energy_ev_per_atom": {"mean": -2.767, "standard_error": 0.003, "cells": 6}, "reuss_lower_bound_on_youngs_modulus_gpa": 61.396, "neighbours": {"O": {"Ta": {"number": 1.526, "median_distance_angstrom": 1.949}, "W": {"number": 0.551, "median_distance_angstrom": 1.859}}, "Ta": {"O": {"number": 5.608, "median_distance_angstrom": 1.949}}, "W": {"O": {"number": 5.17, "median_distance_angstrom": 1.859}}}, "spectrum": {"note": "Near and below the gap it includes the defect states that so fast a quench leaves.", "photon_energy_ev": [3.2, 3.7, 4.2, 4.7, 5.2, 5.7, 6.2, 6.7, 7.2], "epsilon_2": [0.0, 0.0, 0.036, 0.612, 2.072, 3.91, 5.137, 5.409, 5.059]}, "notes_on_the_results": {"remarks": ["Cell 2 gave no elastic constants. They came out unstable, which this method's noise can cause.", "Cell 3 gave no elastic constants. They came out unstable, which this method's noise can cause.", "HSE06's highest filled and lowest empty levels at Γ, which may be a defect's, lie 4.18, 3.96, 3.95, 4.28 eV apart in the cells. It puts the six levels on each side of the gap 1.04 eV further apart, on average, than r²SCAN does.", "Tauc's line is fitted to the cells' mean r²SCAN spectrum of independent electrons, raised by that much, where α is 30,000 to 200,000 cm⁻¹. α first reaches 10,000 cm⁻¹ at 4.40 eV and 100,000 cm⁻¹ at 4.90 eV.", "The cells' own indices are 2.046, 2.089, 2.008, 2.052, and those cells' mean density is 6.842 g/cm³."]}, "run_times": ["melt and quench on the learned potential PET-MAD-S 1.6 (with VASP's single points, to correct its pressure), 6 runs (98 to 102 atoms): 3,815 to 9,985 s each on 4 vCPUs (Intel Xeon).", "r²SCAN+rVV10 relaxation in VASP, 6 runs (98 to 102 atoms): 519 to 2,400 s each on 16 vCPUs (AMD EPYC, Intel Xeon).", "r²SCAN response to a field in VASP, 4 runs (98 to 102 atoms): 2,667 to 5,368 s each on 16 vCPUs (AMD EPYC).", "r²SCAN+rVV10 force constants in VASP, 4 runs (98 to 102 atoms): 588 to 1,049 s each on 16 vCPUs (AMD EPYC, Intel Xeon).", "r²SCAN+rVV10 elastic constants in VASP, 4 runs (102 atoms): 1,144 to 2,195 s each on 16 vCPUs (AMD EPYC).", "HSE06 levels in VASP, 4 runs (98 to 102 atoms): 223 to 434 s each on 16 vCPUs (AMD EPYC).", "r²SCAN optical spectrum in VASP, 4 runs (98 to 102 atoms): 637 to 1,259 s each on 16 vCPUs (AMD EPYC, Intel Xeon).", "r²SCAN response to a field in VASP (again, by damped steps, as the Born charges had missed their sum rule), 3 runs (98 to 102 atoms): 3,256 to 6,485 s each on 16 vCPUs (AMD EPYC).", "r²SCAN+rVV10 elastic constants in VASP, with no result, 2 runs: 1,389 to 1,512 s each on 16 vCPUs (AMD EPYC)."]}